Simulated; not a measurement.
{"formula": "YVO4", "space_group": "I4_1/amd", "property": "relaxed structure and ground state", "method": {"name": "PBEsol", "program": "dft", "in_general": "The crystal is relaxed with density functional theory in a plane-wave PAW code, using PBEsol, a GGA functional, with spin. DFT starts from a learned potential's guess (PET-MAD or PET-OMat) where that lies near the starting structure, and from the starting structure too where the guess goes far. A few collinear magnetic orders are tried wherever a moment survives, and the relaxation keeps the starting symmetry unless such an order lowers it. All this is at 0 K, for perfectly ordered crystals, without zero-point energy, spin–orbit coupling, a Hubbard U or long-range dispersion forces."}, "values": {"volume_Å3_per_atom": 13.14, "density_g_per_cm3": 4.29, "formation_energy_eV_per_atom": -3.096, "band_gap_eV": 2.93, "least_direct_gap_eV": 2.93, "magnetic_order": "none"}, "structure": {"origin_choice": 2, "cell": {"a": 7.109, "c": 6.239}, "sites": [["Y", "4a", 0, 0.75, 0.125], ["V", "4b", 0, 0.25, 0.375], ["O", "16h", 0, 0.0654, 0.2002]], "relaxed_in": "PBEsol", "starting_structure": "a measured one from the Crystallography Open Database", "before_relaxation": {"space_group": "I4_1/amd", "origin_choice": 2, "cell": {"a": 7.118, "c": 6.289}, "sites": [["Y", "4a", 0, 0.75, 0.125], ["V", "4b", 0, 0.25, 0.375], ["O", "16h", 0, 0.0658, 0.2008]]}}, "measured": ["Measured at an unlisted temperature: a = 7.118 Å and c = 6.289 Å (Chakoumakos et al., Journal of Solid State Chemistry, 1994; COD 9009764). The relaxed volume is 1.1% smaller. In the measured cell, the relaxed fractional coordinates put every atom within 0.01 Å of its measured place."], "notes_on_the_results": {"notes": ["Relaxed YVO₄: space group I4_1/amd, 12 atoms in the primitive cell, 13.14 Å³ per atom, 4.29 g/cm³", "Neighbours: Y has 8 O (4 at 2.29 and 4 at 2.42 Å) [distorted YO₈ triangular dodecahedron]. V has 4 O at 1.71 Å [VO₄ tetrahedron, angles 101 to 114°]. O has 1 V at 1.71 Å and 2 Y at 2.29 and 2.42 Å. The shortest Y–V distance is 3.12 Å, Y–Y 3.88 Å and V–V 3.88 Å.", "Formation energy: −3.096 eV per atom, from hcp Y (space group P6_3/mmc), bcc V (space group Im-3m) and O₂ molecules.", "Magnetism: no moments survive from a start with parallel spins.", "Band gap (PBEsol): 2.93 eV, direct, at Γ."]}, "run_times": {"this_calculation": ["PBEsol single point, 2 runs (12 atoms): 3 s (256 k-points) and 4 s (4×4×4 k-mesh, spin-polarised) on 4 vCPUs (AMD EPYC).", "PBEsol relaxation (12 atoms, 4×4×4 k-mesh, 6 steps): 8 s on 4 vCPUs (AMD EPYC).", "PBEsol single point with band energies, 2 runs (12 atoms, 4×4×4 k-mesh): 4 s (bands at 60 k-points) and 4 s (bands at 9 k-points) on 4 vCPUs (AMD EPYC).", "Together these used 92 vCPU-seconds."]}}